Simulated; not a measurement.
{"formula": "Ti2AlN", "space_group": "P6_3/mmc", "property": "the elastic constants, and the bulk, shear and Young's moduli", "method": {"name": "small strains, starting from the crystal as relaxed in PBE", "program": "our DFT code", "run_in": "PBE", "as_run": ["Our DFT code strained the relaxed crystal, in PBE."], "in_general": "The cell is strained slightly along each independent direction, its atoms are relaxed, and the elastic constants are read from the stresses, in the ground state's own method and magnetic order. The moduli are Hill's means for a dense polycrystal at 0 K. They say how a perfect crystal gives at first, and nothing of when it yields or breaks. Our DFT code, VASP or ABINIT gives the forces and stresses, and our own scripts fit the constants to them. Outside our DFT code they also relax the atoms, and they correct VASP's stress for its cutoff."}, "notes": ["Our DFT code strained the relaxed crystal, in PBE."], "structure": {"cell": {"a": 2.993, "c": 13.639}, "sites": [["Ti", "4f", "1/3", "2/3", 0.5854], ["Al", "2c", "1/3", "2/3", 0.25], ["N", "2a", 0, 0, 0]], "relaxed_in": "PBE", "starting_structure": "a calculated one from the Materials Project"}, "values": {"bulk_modulus_in_GPa": 156, "shear_modulus_in_GPa": 118, "Young's_modulus_in_GPa": 283}, "notes_on_the_results": {"notes": ["Elastic constants in GPa (atoms relaxed under strains of about 2%, x along a and y in the plane of a and b): C₁₁ = 310, C₁₂ = 67.9, C₁₃ = 89.9, C₃₃ = 286, C₄₄ = 126.", "A polycrystal, by Hill's mean: bulk modulus 156 GPa, shear modulus 118 GPa, Young's modulus 283 GPa, Poisson's ratio 0.20."]}, "run_times": {"this_calculation": ["Our DFT code, PBE relaxation in a fixed cell for the elastic constants, 4 runs (8 atoms, 2,645 k-points): from 13 s (3 steps) to 74 s (4 steps) on 16 vCPUs, summing to 2.2 min."]}}